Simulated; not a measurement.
{"formula": "InTeSe3", "space_group": "P2_1/m", "property": "relaxed structure and formation energy", "method": {"name": "r²SCAN+rVV10", "program": "dft", "known_error": "On layered crystals in our tests, it missed measured formation enthalpies by 0.08 eV per atom and volumes by 1.9% on average. Its competing phases and elements may have used any of our builds. Put on one zero, their energies agreed within 0.13 meV per atom in nine of ten, but about one magnetic run in fifty ended in another state."}, "notes": ["The values with spin–orbit coupling rest on a further run, with no atom moved. All the others leave it out.", "The hull is built from a list of measured and predicted phases of these elements, in the same method. Most of those were relaxed by a learned potential and then loosely by DFT, which in a few left the potential's cell as it was.", "The states at the Fermi level are averaged over about 0.1 eV.", "A label such as Se1 counts that element's sites, in the structure's order.", "The formation energy is relative to fcc In, trigonal Te and trigonal Se."], "caution": "Some of these results are doubtful; see the notes after them.", "values": {"formation_energy_eV_per_atom": -0.283, "energy_above_hull_meV_per_atom": 63, "cohesive_energy_eV_per_atom": 2.93, "band_gap_eV": 0.0, "states_at_fermi_level_per_eV_per_atom": 0.1, "unenhanced_sommerfeld_coefficient_mJ_per_K2_per_mol_of_atoms": 0.24, "density_g_per_cm3": 5.72, "volume_Å3_per_atom": 27.85, "magnetic_order": "none", "formation_energy_with_spin_orbit_eV_per_atom": -0.282, "band_gap_with_spin_orbit_eV": 0.0, "states_at_fermi_level_with_spin_orbit_per_eV_per_atom": 0.11, "dimensions_of_bonding": 2, "is_polar": false, "nearest_neighbours_Å": {"In–Se": 2.66, "Te–Se": 2.66}, "neighbours": {"In": "6 Se at 2.66 to 2.92 Å [InSe₆ octahedron, angles 80 to 97°]", "Te": "5 Se (2 at 2.66, 2 at 2.96 and 1 at 3.18 Å)", "Se1": "3 In (2 at 2.66 and 1 at 2.72 Å)", "Se2": "3 In (1 at 2.75 and 2 at 2.92 Å) and 2 Te at 2.96 Å", "Se3": "3 Te (2 at 2.66 and 1 at 3.18 Å, the nearest two 94° apart)"}, "shortest_distances_of_other_pairs_Å": {"In–In": 3.68}, "lowest_mixture_of_other_formulas": [{"formula": "In2TeSe4", "space_group": "I4/m", "share_of_atoms": 0.7, "formation_energy_eV_per_atom": -0.489, "structure_is_from": "Alexandria"}, {"formula": "TeSe2", "space_group": "C2", "share_of_atoms": 0.3, "formation_energy_eV_per_atom": -0.014, "structure_is_from": "the Materials Project"}], "energy_above_that_mixture_meV_per_atom": 63}, "structure": {"cell": {"a": 6.949, "b": 3.885, "c": 10.322, "beta": 92}, "sites": [["In", "2e", 0.2238, 0.25, 0.0188], ["Te", "2e", 0.3395, 0.25, 0.6468], ["Se", "2e", -0.0731, 0.25, 0.8403], ["Se", "2e", 0.5812, 0.25, 0.142], ["Se", "2e", 0.7505, 0.25, 0.5205]], "relaxed_in": "r²SCAN+rVV10", "before_relaxation": {"source": "a calculated one from the Alexandria database", "space_group": "P2_1/m", "cell": {"a": 7.612, "b": 4.006, "c": 11.243, "beta": 104.77}, "sites": [["In", "2e", 0.1682, 0.25, 0.1023], ["Te", "2e", 0.3856, 0.25, 0.63], ["Se", "2e", 0.0351, 0.25, 0.8529], ["Se", "2e", 0.515, 0.25, 0.1759], ["Se", "2e", 0.7383, 0.25, 0.534]]}}, "notes_on_the_results": {"notes": ["DFT reaches this structure both by itself and after a learned potential has taken the relaxation's first steps. No distortion of lower symmetry was looked for, except any that an order of spins or orbitals brings, so the crystal may be unstable against one.", "The crystal's relaxation moved far from the starting structure.", "Through its 6 Se, In shares edges with 6 In and 1 Te, and corners with 4 Te. Through its 5 Se, Te shares edges with 1 In and 4 Te, and corners with 4 In.", "The strongest bonds, judged by their lengths, form layers, and the shortest contact between those is Te–Se at 3.18 Å.", "No moments survive from a start with parallel spins.", "It has no gap, as the valence and conduction bands overlap, by at least 0.46 eV.", "With spin–orbit coupling it has no gap, as the valence and conduction bands overlap by at least 0.44 eV. Without it there is none, as they overlap by at least 0.46 eV. The two overlaps come from different k-points, so a change in them needn't all be the coupling's."]}, "run_times": {"relaxation_and_ground_state": ["The learned potential PET-MAD, first guess at the structure, which DFT may not use (10 atoms): 18 s on 4 vCPUs (AMD EPYC).", "r²SCAN+rVV10 single point, 3 runs (10 atoms): from 11 s (120 k-points, light settings) to 15 s (30 k-points, spin-polarised) on 4 vCPUs (AMD EPYC), summing to 41 s.", "r²SCAN+rVV10 single point (10 atoms, 120 k-points, spin-polarised, light settings): 10 s on 16 vCPUs (AMD EPYC).", "r²SCAN+rVV10 relaxation, 6 runs (10 atoms): from 8 s (60 k-points, 4 steps) to 56 s (140 k-points, 20 steps) on 16 vCPUs (AMD EPYC), summing to 2.4 min.", "r²SCAN+rVV10 single point with band energies, 3 runs (10 atoms, 168 k-points): from 7 s (bands at 20 k-points) to 17 s (bands at 252 k-points) on 16 vCPUs (AMD EPYC), summing to 34 s.", "r²SCAN+rVV10 single point with density of states (10 atoms, 72 k-points, 576-point k-mesh for the density of states): 11 s on 16 vCPUs (AMD EPYC).", "r²SCAN+rVV10+SOC single point with density of states (10 atoms, 72 k-points, 576-point k-mesh for the density of states): 46 s on 16 vCPUs (AMD EPYC).", "r²SCAN+rVV10+SOC single point with band energies (10 atoms, 72 k-points, bands at 16 k-points): 18 s on 16 vCPUs (AMD EPYC).", "Together these used 75 vCPU-minutes."]}}